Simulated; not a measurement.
{"series": "added Br (3 for each (1×1) cell), on bare (110) faces of the class: compound semiconductor", "what_changes": "the material, and with it the slab's cell and thickness", "about": "These values are gathered from the members' own records, and the series may have further members that aren't given here. A pair of members is compared in the methods that have both. The methods disagree on it if two put it in opposite orders, each by more than any stated margin, and it's otherwise too close to tell if one is within that margin. Signs are counted likewise. A percentage is null where the mean size is within the margin. Agreement between methods doesn't show that they're right.", "quantities": [{"quantity": "the mean energy of 1/2 Br₂(g) → Br(surface), in eV", "methods_and_checks": ["r²SCAN+rVV10, on the lowest structures that a search on learned potentials and DFT's relaxations found. A mean or a change counts from the starting surface. RPBE, rev-vdW-DF2 and HSE06 are single points on the r²SCAN+rVV10 structures and lattice, and of those only rev-vdW-DF2 has dispersion. The cell keeps the untreated lattice, so a modified layer can be strained. Energies have no zero-point, thermal or spin–orbit terms, and none is a barrier. Against measurements, r²SCAN+rVV10 overbound atoms on metals by a mean 12% of their bonds (28% for halogens), where RPBE erred by 5%, and its shifts of levels were off by 38%. Both missed our marks. No binding energy was checked on a semiconductor."], "members": [{"member": "bare GaAs(110), at 13.3 per nm²", "note": "Back bonds broken in the cell: 19. Added atoms that lie beneath a neighbour: 6. Atoms other than H, N, O, S and halogens that lie over 1.2 Å from the starting places that they best match: 5 As (up to 3.1 Å) and 6 Ga (up to 7.3 Å; 5 lifted by over 1.5 Å, and at most 5.5). With so many moved, another matching of the atoms could give far fewer broken and new bonds. New bonds among the surface's own atoms: 8 As–As and 2 As–Ga.", "r²SCAN+rVV10": -1.36, "RPBE": -0.93, "rev-vdW-DF2": -1.25, "HSE06": -1.13}, {"member": "bare InP(110), at 12.2 per nm²", "note": "Back bonds broken in the cell: 16. Added atoms that lie beneath a neighbour: 4. Atoms other than H, N, O, S and halogens that lie over 1.2 Å from the starting places that they best match: 3 In (up to 6.2 Å; 3 lifted by over 1.5 Å, and at most 4.5) and 4 P (up to 6.9 Å; 1 lifted by over 1.5 Å, and at most 3.1). New bonds among the surface's own atoms: 7 P–P.", "r²SCAN+rVV10": -1.45, "RPBE": -1.0, "rev-vdW-DF2": -1.3, "HSE06": -1.2}], "agreement": {"margin": 0.03, "all methods": {"on_each_member's_sign": {"agree": 2, "disagree": 0}, "on_each_pair's_order": {"agree": 1, "disagree": 0}}, "RPBE against r²SCAN+rVV10": {"on_each_member's_sign": {"agree": 2, "disagree": 0}, "on_each_pair's_order": {"agree": 1, "disagree": 0}, "mean_difference": 0.44, "mean_absolute_difference_as_percent_of_the_mean_size": 31.3, "mean_absolute_difference_in_changes_between_members_as_percent_of_their_mean_size": 22.2}, "rev-vdW-DF2 against r²SCAN+rVV10": {"on_each_member's_sign": {"agree": 2, "disagree": 0}, "on_each_pair's_order": {"agree": 1, "disagree": 0}, "mean_difference": 0.13, "mean_absolute_difference_as_percent_of_the_mean_size": 9.3, "mean_absolute_difference_in_changes_between_members_as_percent_of_their_mean_size": 44.4}, "HSE06 against r²SCAN+rVV10": {"on_each_member's_sign": {"agree": 2, "disagree": 0}, "on_each_pair's_order": {"agree": 1, "disagree": 0}, "mean_difference": 0.24, "mean_absolute_difference_as_percent_of_the_mean_size": 17.1, "mean_absolute_difference_in_changes_between_members_as_percent_of_their_mean_size": 22.2}}}, {"quantity": "the rise of the vacuum level over the slab's inside, in eV", "methods_and_checks": ["r²SCAN+rVV10, on the lowest structures that a search on learned potentials and DFT's relaxations found. A mean or a change counts from the starting surface. RPBE, rev-vdW-DF2 and HSE06 are single points on the r²SCAN+rVV10 structures and lattice, and of those only rev-vdW-DF2 has dispersion. The cell keeps the untreated lattice, so a modified layer can be strained. Energies have no zero-point, thermal or spin–orbit terms, and none is a barrier. Against measurements, r²SCAN+rVV10 overbound atoms on metals by a mean 12% of their bonds (28% for halogens), where RPBE erred by 5%, and its shifts of levels were off by 38%. Both missed our marks. No binding energy was checked on a semiconductor. A rebuilt layer's shift of levels depends on the structure that its search ended in, which all the methods share. In 76 such layers a second search moved it by a mean 22% (0.24 eV) in r²SCAN+rVV10, and by up to 2 eV, with a change of sign. It moved 78 plain overlayers' shifts by a mean 4%, and seven of those by 0.05 to 0.5 eV."], "members": [{"member": "bare GaAs(110), at 13.3 per nm²", "r²SCAN+rVV10": 1.34, "RPBE": 1.35, "rev-vdW-DF2": 1.3, "HSE06": 1.43}, {"member": "bare InP(110), at 12.2 per nm²", "RPBE": 0.95, "rev-vdW-DF2": 0.91, "HSE06": 1.0}]}]}